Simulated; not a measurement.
{"formula": "WSi2", "space_group": "P6_222", "property": "point defect", "of": {"defect": "Al on Si's site"}, "method": {"name": "HSE06 supercell at one k-point, with the atoms held where r²SCAN left them after a search in PBEsol, and corrected for its size", "program": "VASP 6.6.1, with our DFT code for the band gap and the permittivities, and pydefect 0.10.1 for the correction", "known_error": "Only two deep acceptors' levels were checked, which were 0.06 and 0.13 eV deeper than measured."}, "notes": ["Charges from +1 to −1 were calculated, in a supercell of 72 atoms whose images lie 10.3 Å apart. There, at one mean-value k-point, away from Γ, VASP relaxed six defect structures with PBEsol, and then, with r²SCAN, the best at each charge that the defect held. A relaxation stops, often at its first step in the second functional, once it is predicted to gain under 4 meV more in the first or 8 meV in the second, and that gain is counted. One that runs out of steps may have up to 50 meV left. The size correction (after Kumagai and Oba) uses a static permittivity of 48 to 52 by axis.", "Only the nearest neighbours are listed, so longer bonds may be left out.", "A shallow level's depth isn't the hybrid's own, since the model takes its mass and permittivity from the study in r²SCAN.", "The remaining notes are on the crystal's structure and ground state.", "A real form can lie above another if it is made at high pressure or temperature. DFT can also misrank two forms, as r²SCAN puts rutile above anatase, and hcp Co above bcc.", "In an intermetallic compound, boride, carbide or silicide of a transition metal, the gap in r²SCAN can be too wide as well as too narrow."], "caution": "Some of these results are doubtful; see the notes after them.", "structure": {"cell": {"a": 4.58, "c": 6.609}, "sites": [["W", "3c", 0.5, 0, 0], ["Si", "6i", 0.1636, 0.3272, 0]], "relaxed_in": "r²SCAN", "starting_structure": "a calculated one from the Materials Project"}, "values": {"host_band_gap_eV": 0.44, "stable_charges": [0, -1], "transition_levels": [{"charges": "0/-1", "above_valence_band_eV": 0.0, "below_conduction_band_eV": 0.44, "kind": "shallow acceptor"}]}, "ground_state": {"method": "r²SCAN", "program": "our DFT code", "energy_above_hull_meV_per_atom": 72, "magnetic_order": "none"}, "notes_on_the_results": {"notes": ["VASP then ran HSE06 on two of the defect's structures and on the perfect cell, with the atoms held. Those are the states that were stable in r²SCAN or might become so, and the hybrid hasn't tested any other charge. The valence-band top is the perfect cell's highest level, moved by r²SCAN's step from its k-point to the true top, and the gap of 0.4 eV is HSE06's by our DFT code. These values leave out spin–orbit coupling, which narrows the ground state's gap by 0.02 eV.", "As the Fermi level rises through the gap, the defect's charge goes from 0 to −1. (0/−1) is shallow: no deeper state of its hole was found, and a hydrogen-like model with a calculated band mass of 0.47 free-electron masses binds it by under 0.01 eV. No positive state was found to be stable in the gap.", "Counting from the valence-band top, the study from r²SCAN's energies, in the same gap, has (0/−1) shallow, under 0.01 eV from the valence-band top by a hydrogen-like model.", "At a charge of −1, it has 5 Si at 2.55 to 2.66 Å and 5 W at 2.62 to 2.70 Å, where Si had 5 Si at 2.56 to 2.67 Å and 5 W at 2.58 to 2.67 Å.", "In HSE06 some of the charge is in a band at a charge of 0, so that state is left out.", "These further numbers aren't settled. A state at a charge of 0 isn't counted, since some of the charge is in a band. If it is counted, then by HSE06's own states, at 0 and −1, (0/−1) lies 0.14 eV inside the valence band. The energy of so spread a hole depends on the cell. At its one k-point, the perfect crystal's highest filled level lies 0.35 eV below the valence-band top, and the hole gains up to 0.14 eV by exchange with itself.", "The remaining notes are on the crystal's structure and ground state.", "The crystal lies 72 meV per atom above another structure of this formula, a measured one (COD 1532195) in space group I4/mmm."]}, "run_times": {"this_property": ["Our DFT code, r²SCAN single point (9 atoms, 100 k-points): 5 s on 4 vCPUs (AMD EPYC).", "Our DFT code, HSE06 single point with band energies (9 atoms, 144 k-points, bands at 3 k-points): 39 s on 16 vCPUs (AMD EPYC).", "Our DFT code, r²SCAN single point with band energies (9 atoms, 245 k-points, bands at 4 k-points): 7 s on 4 vCPUs (AMD EPYC).", "Our DFT code, r²SCAN DFPT Γ-point phonons, permittivity and Born charges with their ground state (9 atoms, 245 k-points, 700-point k-mesh for the density and further k-points of its own for the field's response): 25 s on 16 vCPUs (AMD EPYC).", "pydefect, finite-size charge corrections, 6 runs: 2 s each on 4 vCPUs (Intel Xeon), summing to 12 s.", "Its runs, timed or not, include those on the perfect crystal, and the semilocal search for the defect's structures."]}}